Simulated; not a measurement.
{"formula": "MoFe5", "space_group": "F-43m", "property": "orbital make-up of the electronic states", "method": {"name": "r²SCAN, with Löwdin's projections of the states", "program": "our DFT code", "known_error": "In our tests on 61 crystals, our DFT code and VASP agreed within 0.05 eV on a centre and 1 point on a share nine times in ten, but another choice of orbitals often changes a share by 10 to 60% of itself, and typically moves a centre by 0.1 eV, or by 0.3 for an early metal's d and 0.7 for a metal's p."}, "notes": ["Our DFT code projects the states on free atoms' orbitals, made orthogonal by Löwdin's method, and our own script averages over energy, so counts and shares are approximate.", "A shell's centre is the mean energy of the middle 80% of its filled states, over all its element's atoms, and its marks are the means around their 10% and 90% points. Its count includes its share of the bonds, so a formally empty shell has one too.", "Energies are from the Fermi level, and states are counted down to −12 eV, or −17 for Mo 4d. A shell may have gaps between its marks, so its centre is a mean and needn't be a level. Weight in a distant band can pull a mark far out, and the centre too.", "Densities of states are of both spins, and are converged to about 5%, except beside narrow peaks and in dips. Those at the Fermi level are averaged over about 0.1 eV, so beside a steep edge they take in its tail.", "The rest of the states lies in shells that aren't named, such as most elements' outer s, or in no orbital, as between the atoms. Most metals' empty p shells aren't projected on, so their neighbours' counts and shares take in part of that weight.", "The remaining notes are on the crystal's structure and ground state.", "r²SCAN puts the magnetic metals Cr, Fe and Co too low in energy beside many of their compounds, so one that has been made can seem unstable, most of all where that element is among its competing phases.", "r²SCAN can give a metal moments that are too large, or that the real one lacks, and can choose the wrong order."], "values": {"filled_shells": {"Mo 4d": {"electrons_per_atom": 5.4, "centre_eV": -3.0, "lower_mark_eV": -5.1, "upper_mark_eV": -0.9}, "Fe 3d": {"electrons_per_atom": 6.7, "centre_eV": -2.88, "lower_mark_eV": -4.9, "upper_mark_eV": -1.1}}, "states_at_the_fermi_level_per_eV_per_atom": 1.08, "mean_states_per_eV_per_atom_in_ranges_from_the_fermi_level": {"−1.5 to 0 eV": 0.84, "−0.3 to 0 eV": 0.83, "0 to 0.3 eV": 1.2, "0 to 1.5 eV": 1.0}, "shares_at_the_fermi_level_percent": {"Fe 3d": 70, "Mo 4d": 21, "the rest": 9}, "states_at_the_fermi_level_per_eV_per_atom_of_its_element": {"Mo 4d": 1.37, "Fe 3d": 0.9}}, "structure": {"cell": {"a": 6.693}, "sites": [["Mo", "4a", 0, 0, 0], ["Fe", "4c", 0.25, 0.25, 0.25], ["Fe", "16e", 0.6249, 0.6249, 0.6249]], "relaxed_in": "r²SCAN", "starting_structure": "a calculated one from the Alexandria database"}, "ground_state": {"method": "r²SCAN", "program": "our DFT code", "energy_above_hull_meV_per_atom": 173, "magnetic_order": "ferrimagnetic"}, "notes_on_the_results": {"notes": ["Within 1.5 eV of the Fermi level the density of states, per eV and atom and averaged over about 0.1 eV, is highest (1.92) at the lower end of that range. Within 1.5 eV of the Fermi level it is lowest (0.35) at −0.75 eV."]}, "run_times": {"this_property": ["Our DFT code, r²SCAN single point with density of states (6 atoms, 9×9×9 k-mesh, 17×17×17 k-mesh for the density of states, spin-polarised): 2.4 min on 4 vCPUs (Intel Xeon)."]}}